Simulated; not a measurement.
{"material": "Hf0.5Zr0.5O2 with Si on 6.25% of the cation sites, as a (111) film at -2% biaxial strain", "series": ["Hf0.5Zr0.5O2 with 2 Si on cation sites, in a cell of 32 formula units, as a (111) film: the strain changes", "Fluorite oxides with 2 Si on cation sites, in a cell of 32 formula units, as a (111) film at -2% strain: the host changes", "Hf0.5Zr0.5O2 with 2 X on cation sites, in a cell of 32 formula units, as a (111) film at -2% strain: the element X changes", "Hf0.5Zr0.5O2 with n Si on cation sites, in a cell of 32 formula units, as a (111) film at -2% strain: the number n changes"], "method": "Plane-wave PAW DFT in our DFT code, with static nuclei, in a neutral periodic cell of 32 formula units, Hf15Zr15Si2O64. Structures were searched with the learned potential PET-MAD, which also proposed the steps, and relaxed on r²SCAN+rVV10's forces at the k-point (¼, ¼, ¼). Values in r²SCAN, PBEsol and LDA are each relaxed again in that functional, on its own lattice, and HSE06's are single points on the r²SCAN+rVV10 structures. Energies, gaps and charges are taken on four k-points that include Γ, after a search for lower electronic states, which also tries spin in the main method, and in the others if the gap is narrow. A gap is between the last filled and the first empty level there, a defect's included. The smooth cutoff is centred at 570 eV, or 510 eV in HSE06. The film is a bulk cell with no surfaces, whose plane is held at this strain from the same composition's stress-free polar phase (positive is tensile). It can stretch and shear out of that plane. The polar phase's long axis is a, its polar and spacer layers alternate along b, and its polar axis is c. Space groups are those of the pure oxides. The starting state was tested for a plateau by relaxing its atoms further, towards 0.001 eV/Å, and then its cell if they moved, and any fall of over 0.5 meV per formula unit was kept. The reversed states and any minimum on a route weren't tested so. The cations are in one fixed quasi-random arrangement. Coordinations are Hoppe's effective ones, with their weighted bond lengths. The dopants' and vacancies' sites aren't searched again in the reversed state, so it can differ in energy. Uniform reversal is a climbing elastic band on which the rows of anions along c are held in step, as is the ions' net shift along a and b. The atoms are otherwise free. A barrier is its top over the starting state. That top wasn't tested for a second unstable direction, so a lower way may lie beside it. The polarisation is half the charge that a reversal moves along c, by Berry phases. Those phases, and the images' and the reversed state's energies, are at (¼, ¼, ¼). The steepest slope is the field along c at which the band's own path would run downhill throughout. Nothing is relaxed in a field, so it only estimates the intrinsic coercive field. Real films switch by nuclei and moving walls, at lower fields.", "known_errors": ["The checks against measurements give mean differences, for r²SCAN+rVV10 unless another method is named. Our marks were set beforehand. A value's is in brackets, and changes between compositions or stresses have to be within 50% of their size, with 80% going the right way.", "The polarisation by the tetragonal route, against spontaneous ones inferred from Y-doped HfO2 films: 12% off on 3 values (mark 20%). This met our marks.", "That polarisation, against √3 times the remanent one of (111) HfO2 films with Ce, Y or Zr: 2.1 times as large on 5 values (mark 20%); the changes are 46% off; 2 of 2 go the right way. This missed our marks. A remanent value counts only the part of a film that is polar and switches.", "The steepest slope of a uniform reversal's energy against its polarisation, on the route where it's least, against the coercive fields along c of (111) HfO2 films with Ce, Y or Zr: 7.7 times as large on 5 values (mark 50%). This missed our marks. Films switch by nuclei and moving walls.", "Barriers have no measured values. Other dopants weren't checked, nor the effects of vacancies or strain.", "VASP's r²SCAN+rVV10 differs by 4% on 22 barriers (of 74 meV per formula unit on average).", "In undoped crystals, on 24 barriers (of 106 meV per formula unit on average), the differences from the RPA are 5% for r²SCAN+rVV10, 7% for r²SCAN, 5% for PBEsol, 9% for LDA and 12% for HSE06.", "The free path is searched twice, the second time harder, and the lower sound one is kept. ", "Our DFT code warns that the Berry phases' mesh is coarse, but 2×2×4 k-points changed 15 polarisations by 0.3% at most.", "Another quasi-random arrangement of the dopants changed 48 uniform barriers by 11% on average, and 37 meV per formula unit at most."], "doubts": ["Some of these results are doubtful; see the notes after them."], "starting_state": {"r²SCAN+rVV10": {"a_b_c_A": [5.262, 4.975, 5.011], "angles_deg": [88.6, 88.4, 88.6], "volume_per_cation_site_A3": 32.76, "by_element": {"Si": {"coordination": 5.2, "bond_A": 1.787, "bader_charge_e": 3.31}, "Hf": {"coordination": 6.3, "bond_A": 2.101, "bader_charge_e": 2.72}, "Zr": {"coordination": 6.5, "bond_A": 2.123, "bader_charge_e": 2.69}, "O": {"coordination": 3.1, "bond_A": 2.075, "bader_charge_e": -1.37}}, "mean_anion_shifts_from_fluorite_A": {"tetragonal_along_a": 0.389, "polar_along_c": 0.22, "antipolar_along_c": 0.258}, "mean_stress_in_the_plane_GPa": -6.6}, "gap_eV": {"r²SCAN+rVV10": 4.58, "HSE06": 5.72}}, "uniform_reversal": {"by the tetragonal structure": {"motion": "The threefold oxygens go back through their fluorite sites, and the same layers end polar.", "barrier_meV_per_formula_unit": {"r²SCAN+rVV10": 9.4, "r²SCAN": 8.3, "PBEsol": 10.4, "HSE06": 4.3}, "HSE06_along_the_band": {"about": "The r²SCAN+rVV10 top is image 10, where the start is 0. HSE06 was run on each inner image whose r²SCAN+rVV10 energy over the start is positive and exceeds 80% of HSE06's at that top, and its highest counts as its top. Its own path wasn't relaxed.", "energy_by_image_meV_per_formula_unit": {"2": 2.7, "10": 4.3, "11": 2.0, "the band's end": 0.9}}, "polarisation_uC_per_cm2": {"r²SCAN+rVV10": 40.3, "r²SCAN": 37.4, "PBEsol": 40.9}, "steepest_slope_as_a_field_there_and_back_MV_per_cm": {"r²SCAN+rVV10": [17.9, 11.7], "r²SCAN": [16.7, 10.9], "PBEsol": [16.6, 10.6]}, "reversed_state's_energy_meV_per_formula_unit": {"r²SCAN+rVV10": 5.1, "r²SCAN": 5.0, "PBEsol": 3.4}, "r²SCAN+rVV10": {"tetragonal_minimum": "a distorted one, in which only 47% of the Hf and Zr that could have eight bonds keep them", "note": "A structure on the way lies below both polar states, so they're only metastable against it.", "polarisation_normal_to_the_film_uC_per_cm2": 24.2, "anions'_mean_travel_against_the_cations_A": 0.425, "effective_charge_of_an_anion_over_that_travel_e": -1.94, "images": {"charge_switched_uC_per_cm2": [0.0, 7.1, 12.5, 20.1, 28.9, 38.8, 45.9, 51.7, 58.2, 64.7, 71.5, 75.9, 80.5], "energy_meV_per_formula_unit": [0.0, 2.9, 6.5, -2.3, -22.1, -43.1, -52.0, -43.0, -21.8, 0.4, 9.7, 7.7, 5.1], "largest_force_left_eV_per_A": 0.03}}, "top": {"r²SCAN+rVV10": {"a_b_c_A": [5.255, 5.022, 5.037], "angles_deg": [87.8, 88.2, 88.2], "volume_per_cation_site_A3": 33.18, "by_element": {"Si": {"coordination": 4.5, "bond_A": 1.744, "bader_charge_e": 3.3}, "Hf": {"coordination": 6.2, "bond_A": 2.108, "bader_charge_e": 2.73}, "Zr": {"coordination": 6.3, "bond_A": 2.121, "bader_charge_e": 2.69}, "O": {"coordination": 3.0, "bond_A": 2.07, "bader_charge_e": -1.37}}, "mean_anion_shifts_from_fluorite_A": {"tetragonal_along_a": 0.365, "polar_along_c": -0.155, "antipolar_along_c": -0.157}, "mean_stress_in_the_plane_GPa": -3.1}, "gap_eV": {"r²SCAN+rVV10": 4.47, "HSE06": 5.62}}}, "with the layers changing roles": {"motion": "The spacer layers turn polar as the polar ones turn into spacers. Halfway is the Pbcn structure, or the tetragonal one where the antipolar shift vanishes.", "barrier_meV_per_formula_unit": {"r²SCAN+rVV10": 11.7, "r²SCAN": 11.3, "PBEsol": 14.2, "LDA": 12.9, "HSE06": 9.3}, "polarisation_uC_per_cm2": {"r²SCAN+rVV10": 41.1, "r²SCAN": 37.9, "PBEsol": 42.5, "LDA": 45.7}, "steepest_slope_as_a_field_there_and_back_MV_per_cm": {"r²SCAN+rVV10": [12.2, 10.2], "r²SCAN": [11.5, 9.6], "PBEsol": [9.9, 8.5], "LDA": [9.9, 8.4]}, "reversed_state's_energy_meV_per_formula_unit": {"r²SCAN+rVV10": -0.6, "r²SCAN": -0.8, "PBEsol": -0.7, "LDA": -0.5}, "antipolar_shift_near_halfway_A": {"r²SCAN+rVV10": 0.01, "r²SCAN": 0.01, "PBEsol": 0.01, "LDA": 0.01}, "r²SCAN+rVV10": {"note": "A structure on the way lies below both polar states, so they're only metastable against it.", "polarisation_normal_to_the_film_uC_per_cm2": 24.7, "anions'_mean_travel_against_the_cations_A": 0.435, "effective_charge_of_an_anion_over_that_travel_e": -1.93, "images": {"charge_switched_uC_per_cm2": [0.0, 7.6, 13.9, 18.0, 26.4, 33.9, 44.9, 50.6, 56.2, 61.5, 67.7, 74.3, 82.3], "energy_meV_per_formula_unit": [0.0, 2.3, 7.3, 9.9, 0.7, -13.1, -15.6, -3.7, 7.4, 11.9, 8.2, 2.9, -0.6], "largest_force_left_eV_per_A": 0.08}}, "top": {"r²SCAN+rVV10": {"a_b_c_A": [5.268, 5.006, 5.027], "angles_deg": [88.1, 88.2, 88.2], "volume_per_cation_site_A3": 33.1, "by_element": {"Si": {"coordination": 4.6, "bond_A": 1.747, "bader_charge_e": 3.3}, "Hf": {"coordination": 6.0, "bond_A": 2.096, "bader_charge_e": 2.73}, "Zr": {"coordination": 6.2, "bond_A": 2.121, "bader_charge_e": 2.69}, "O": {"coordination": 2.9, "bond_A": 2.067, "bader_charge_e": -1.37}}, "mean_anion_shifts_from_fluorite_A": {"tetragonal_along_a": 0.354, "polar_along_c": -0.102, "antipolar_along_c": 0.123}, "mean_stress_in_the_plane_GPa": -3.7}, "gap_eV": {"r²SCAN+rVV10": 4.73, "HSE06": 5.89}}}, "across the cation planes": {"motion": "The threefold oxygens go on through a plane of cations, by the Pbcm structure. That moves charge the opposite way to the other two routes.", "no_band_to_a_reversed_state": "In r²SCAN+rVV10 the reversed state distorted past our own limits for counting it as that phase, or changed its variant. It ended 0.26 Å rms from the pure polar phase, with 3 atoms over 0.7 Å from its sites, and 21% of the way to the monoclinic phase."}}, "easiest_uniform_route": {"r²SCAN+rVV10": "by the tetragonal structure", "r²SCAN": "by the tetragonal structure", "PBEsol": "by the tetragonal structure", "HSE06": "by the tetragonal structure"}, "lowest_free_path_found": {"no_result": "The potential's path had no summit for DFT to refine."}, "changes": {"from": "Hf0.5Zr0.5O2 with Si on 6.25% of the cation sites, as a (111) film at 0% biaxial strain", "the barrier to uniform reversal by the tetragonal structure, in meV per formula unit": {"r²SCAN+rVV10": -12.5, "r²SCAN": -12.0, "PBEsol": -16.2, "HSE06": -16.1, "methods_agree_on_the_sign": "yes among these, but there is no value in LDA"}, "the barrier to uniform reversal with the layers changing roles, in meV per formula unit": "Not compared, as the two cases' bands pass by different structures halfway.", "the polarisation that reverses by the tetragonal structure, in μC/cm²": {"r²SCAN+rVV10": -3.9, "r²SCAN": -4.5, "PBEsol": -4.6, "methods_agree_on_the_sign": "yes among these, but there is no value in LDA"}}, "r²SCAN+rVV10_structure_at_the_top_by_the_tetragonal_structure": {"cell_A": [[10.507, 0.196, 0.189], [0.131, 10.041, 0.189], [0.131, 0.196, 10.072]], "fractional_positions": {"Si": "0.9773 0.9756 0.0237; 0.2722 0.5052 0.2868", "Hf": "0.9877 0.0098 0.5209; 0.0082 0.2251 0.7893; 0.9880 0.4990 0.5164; 0.0102 0.7456 0.2744; 0.2337 0.2566 0.5314; 0.2324 0.7491 0.5226; 0.5171 0.2488 0.2779; 0.4948 0.2522 0.7720; 0.4922 0.5185 0.0254; 0.4827 0.5064 0.5192; 0.5159 0.7491 0.2732; 0.7567 0.0133 0.7767; 0.7320 0.2583 0.0082; 0.7393 0.2461 0.5253; 0.7441 0.7527 0.0193", "Zr": "0.0051 0.2383 0.2544; 0.9772 0.4922 0.0161; 0.0129 0.7433 0.7782; 0.2675 0.0169 0.2813; 0.2543 0.0019 0.7874; 0.2577 0.2712 0.0379; 0.2545 0.5057 0.7862; 0.2460 0.7477 0.0362; 0.4887 0.0088 0.0217; 0.4822 0.0108 0.5292; 0.5035 0.7462 0.7652; 0.7647 0.0042 0.2703; 0.7642 0.5038 0.2768; 0.7587 0.5129 0.7670; 0.7488 0.7541 0.5254", "O": "0.1673 0.1425 0.1641; 0.1064 0.1362 0.4088; 0.1391 0.1153 0.6613; 0.0807 0.0746 0.9216; 0.0889 0.3662 0.1159; 0.1788 0.4043 0.3790; 0.0730 0.3502 0.6217; 0.1583 0.3400 0.8667; 0.1746 0.6219 0.1960; 0.0848 0.6503 0.4314; 0.1444 0.6164 0.6631; 0.1090 0.6060 0.9193; 0.0752 0.8609 0.0997; 0.1649 0.8691 0.3605; 0.0784 0.8578 0.6157; 0.1780 0.8316 0.8545; 0.4091 0.1487 0.1498; 0.3581 0.1452 0.4045; 0.3847 0.1396 0.6551; 0.3449 0.1352 0.9063; 0.3280 0.4278 0.1467; 0.4182 0.3967 0.3694; 0.3315 0.3925 0.6344; 0.4034 0.3843 0.8987; 0.4133 0.6658 0.1320; 0.3385 0.6220 0.3842; 0.3887 0.6416 0.6380; 0.3575 0.6331 0.8963; 0.3253 0.9117 0.1133; 0.4200 0.8915 0.3713; 0.3255 0.8995 0.6170; 0.4211 0.8967 0.8674; 0.6597 0.1189 0.1378; 0.6081 0.1038 0.3914; 0.6381 0.1115 0.6440; 0.5988 0.1220 0.8904; 0.5799 0.3602 0.1142; 0.6725 0.3464 0.3610; 0.5726 0.3499 0.6074; 0.6518 0.3633 0.8546; 0.6550 0.6105 0.1359; 0.6011 0.6036 0.3869; 0.6398 0.6140 0.6368; 0.6069 0.6184 0.8890; 0.5897 0.8627 0.1194; 0.6754 0.8451 0.3581; 0.5825 0.8562 0.6115; 0.6676 0.8597 0.8658; 0.9293 0.0940 0.1378; 0.8559 0.1362 0.3906; 0.8904 0.1404 0.6475; 0.8458 0.1379 0.8952; 0.8383 0.3659 0.1292; 0.9260 0.3927 0.3641; 0.8194 0.4017 0.6063; 0.9012 0.3839 0.8696; 0.9053 0.6248 0.1498; 0.8515 0.6324 0.3956; 0.8954 0.6356 0.6485; 0.8566 0.6353 0.8955; 0.8418 0.8849 0.1173; 0.9160 0.8907 0.3785; 0.8326 0.8980 0.6274; 0.9204 0.8957 0.8882"}}, "notes_on_the_results": {"doubts": ["In LDA, the reversed state of the route by the tetragonal structure relaxed to a structure nearer to the tetragonal phase. It ended 0.30 Å rms from the pure tetragonal phase, with 0 atoms over 0.7 Å from its sites, and 14% of the way to the antipolar phase.", "In r²SCAN+rVV10 the band by the tetragonal structure passes through a structure 52 meV per formula unit below both polar states. The barrier that is given counts from the start, and the climb out of that structure is larger.", "In r²SCAN+rVV10 the band with the layers changing roles passes through a structure 15 meV per formula unit below both polar states. The barrier that is given counts from the start, and the climb out of that structure is larger."]}, "run_times": ["tighter r²SCAN+rVV10 relaxations of the phases in our DFT code, 6 runs (96 atoms): 89 to 140 s each on 8 vCPUs (Intel Xeon).", "one route's r²SCAN+rVV10 relaxations and elastic bands in our DFT code, with starts and steps from PET-MAD, 4 runs (96 atoms): 340 to 3,450 s each on 8 vCPUs (AMD EPYC, Intel Xeon).", "a search for paths with PET-MAD, and its r²SCAN+rVV10 saddles in our DFT code, 2 runs: 600 to 743 s each on 16 vCPUs (AMD EPYC, Intel Xeon).", "r²SCAN+rVV10 single points in our DFT code, with a search for lower electronic states and Bader charges (96 atoms): 2,579 s on 8 vCPUs (Intel Xeon).", "the phases, bands and saddle relaxed again in r²SCAN, in our DFT code, with steps from PET-MAD (96 atoms): 4,765 s on 8 vCPUs (Intel Xeon).", "tighter r²SCAN relaxations of the phases in our DFT code (96 atoms): 462 s on 8 vCPUs (Intel Xeon).", "r²SCAN single points in our DFT code, with a search for lower electronic states (96 atoms): 1,375 s on 8 vCPUs (Intel Xeon).", "the phases, bands and saddle relaxed again in PBEsol, in our DFT code, with steps from PET-MAD (96 atoms): 3,419 s on 8 vCPUs (Intel Xeon).", "tighter PBEsol relaxations of the phases in our DFT code (96 atoms): 310 s on 8 vCPUs (AMD EPYC).", "PBEsol single points in our DFT code, with a search for lower electronic states (96 atoms): 260 s on 8 vCPUs (Intel Xeon).", "the phases, bands and saddle relaxed again in LDA, in our DFT code, with steps from PET-MAD (96 atoms): 1,973 s on 8 vCPUs (Intel Xeon).", "tighter LDA relaxations of the phases in our DFT code (96 atoms): 204 s on 8 vCPUs (Intel Xeon).", "LDA single points in our DFT code, with a search for lower electronic states (96 atoms): 182 s on 8 vCPUs (Intel Xeon).", "HSE06 single points in our DFT code, with a search for lower electronic states (96 atoms): 1,626 s on 16 vCPUs (AMD EPYC).", "r²SCAN+rVV10 single points in our DFT code, with a search for lower electronic states and Berry phases (96 atoms): 2,062 s on 8 vCPUs (Intel Xeon).", "r²SCAN single points in our DFT code, with a search for lower electronic states and Berry phases (96 atoms): 1,902 s on 8 vCPUs (Intel Xeon).", "PBEsol single points in our DFT code, with a search for lower electronic states and Berry phases (96 atoms): 290 s on 8 vCPUs (AMD EPYC).", "LDA single points in our DFT code, with a search for lower electronic states and Berry phases (96 atoms): 223 s on 8 vCPUs (AMD EPYC).", "HSE06 single points in our DFT code, with a search for lower electronic states, 2 runs (96 atoms): 15 to 31 s each on one H100."]}